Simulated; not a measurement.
{"formula": "Na5Ho4Si4O16F", "space_group": "I-4", "property": "lattice thermal conductivity", "of": {"temperature_K": 300}, "method": {"name": "the phonons' Boltzmann equation with three-phonon, four-phonon and isotope scattering, and wave-like tunnelling between branches, on forces from r²SCAN", "program": "Our DFT code, and phono3py 4.13, with our own scripts for the force constants, the four-phonon rates and the isotopes' scattering", "known_error": "In our test of r²SCAN near 300 K on 44 crystals that are bonded in three dimensions, it lay typically 13% above single crystals' measured values and 50% above polycrystals', and one in ten was off by a factor of 2. Our first tests had four-phonon rates from the quartic constants alone. With this record's method, on r²SCAN's or r²SCAN+rVV10's forces from our DFT code, 68 crystals' conductivities near 300 K lay a median of 12% above their measured values, and missed them by a factor of 1.3 on average. Most of those have no molecular ion."}, "notes": ["The crystal is taken as perfectly ordered, and any mixing of its elements on one kind of site, as in a solid solution, would usually lower the conductivity, and greatly if their masses differ widely.", "The conductivity is a mean over directions, for the perfect lattice as it is at 0 K, whether or not that survives to this temperature.", "The force constants were fitted to the forces in 70 randomly displaced supercells, with Born charges found by perturbation theory in our DFT code with r²SCAN.", "The strongest bonds set the cubic forces' share, which says little of a loosely held atom.", "The carriers' medians are weighted by the heat that each mode carries, and that of the free path needn't be the product of the other two. These medians follow whichever modes still carry the heat, so more scattering can raise them.", "Branches are counted from the lowest at each wavevector.", "The phonons' mesh has 162 wavevectors, and a listed mode's share of the heat is that of all its equivalent wavevectors together. The modes nearest Γ also stand for the longer waves that the mesh misses, so their shares, and those of the lowest frequencies, depend on the mesh.", "Tunnelling between branches is in the conductivity, and is left out of the shares of the heat and of the medians.", "The 4f levels of Ho, which scatter phonons and hold heat in a real crystal, are left out.", "An element's sites are numbered in the order in which the structure lists them.", "Wavevectors q are in the reciprocal axes of the conventional cell.", "Our tests of these vibrations against measurement had no crystal with a partly filled 4f shell in the core.", "The remaining notes are on the crystal's structure and ground state.", "Ho is calculated as trivalent, with its 4f electrons held in the core, so their moment and levels are left out. Its PAW file is pslibrary's, regenerated with an added f projector that was set by agreement with VASP.", "The gap in r²SCAN is usually too narrow, but the 4f levels that are left out, above all Pr's and Tb's, can really lie inside a wide gap, and make the real one narrower still."], "structure": {"cell": {"a": 11.491, "c": 5.382}, "sites": [["Na", "2a", 0, 0, 0], ["Na", "8g", 0.0892, 0.3947, 0.4903], ["Ho", "8g", 0.1153, 0.8182, 0.4757], ["Si", "8g", 0.1041, 0.2469, 0.9886], ["O", "8g", 0.0333, 0.2063, 0.7412], ["O", "8g", 0.0489, 0.1852, 0.2331], ["O", "8g", 0.1102, 0.3878, 0.0169], ["O", "8g", 0.2036, 0.7629, 0.0693], ["F", "2b", 0, 0, 0.5]], "relaxed_in": "r²SCAN", "starting_structure": "a calculated one from the Materials Project"}, "values": {"conductivity_W_per_m_K": 1.9, "conductivity_by_axis_W_per_m_K": {"a": 1.7, "b": 1.7, "c": 2.2}, "isotopically_pure_conductivity_W_per_m_K": 1.9, "conductivity_in_100_nm_grains_W_per_m_K": 1.6, "conductivity_by_axis_within_one_100_nm_grain_W_per_m_K": {"a": 1.4, "b": 1.4, "c": 1.9}, "frequency_below_which_heat_is_carried_in_100_nm_grains_cm-1": {"50%": 55, "90%": 233}, "percent_of_heat_by_the_lowest_three_branches_in_100_nm_grains": 74, "lattice_thermal_diffusivity_mm2_per_s": 0.72, "isochoric_heat_capacity_MJ_per_m3_K": 2.59, "heat_carriers": {"median_free_path_nm": null, "median_speed_km_per_s": 2.9, "median_lifetime_ps": null, "percent_of_heat_capacity_that_carries_half_the_heat": null}, "frequency_below_which_heat_is_carried_cm-1": {"50%": 53, "90%": 206}, "percent_of_heat_by_frequency_cm-1": {"0 to 50": 44, "50 to 100": 39, "100 to 150": 4, "150 to 200": 3, "200 to 250": 4, "250 to 300": 3, "over 300": 4}, "percent_of_heat_by_branch": {"1": 24, "2": 33, "3": 22, "4": 1, "5": 1, "6": 1, "7 to 90": 17}, "modes_that_carry_the_most_heat": [{"branch": 3, "at": "q = (1/3, 0, 0)", "equivalent_wavevectors": 4, "frequency_cm-1": 55, "speed_km_per_s": 5.2, "lifetime_ps": null, "percent_of_heat": null}, {"branch": 2, "at": "q = (1/3, 0, 0)", "equivalent_wavevectors": 4, "frequency_cm-1": 31, "speed_km_per_s": 3.0, "lifetime_ps": null, "percent_of_heat": null}, {"branch": 3, "at": "q = (1/3, 0, 1/9)", "equivalent_wavevectors": 8, "frequency_cm-1": 67, "speed_km_per_s": 4.8, "lifetime_ps": null, "percent_of_heat": null}, {"branch": 2, "at": "q = (1/3, 0, 1/9)", "equivalent_wavevectors": 8, "frequency_cm-1": 40, "speed_km_per_s": 3.2, "lifetime_ps": null, "percent_of_heat": null}, {"branch": 1, "at": "q = (1/3, 0, 1/9)", "equivalent_wavevectors": 8, "frequency_cm-1": 36, "speed_km_per_s": 2.9, "lifetime_ps": null, "percent_of_heat": null}, {"branch": 1, "at": "q = (1/3, 0, 0)", "equivalent_wavevectors": 4, "frequency_cm-1": 29, "speed_km_per_s": 3.0, "lifetime_ps": null, "percent_of_heat": null}, {"branch": 3, "at": "q = (0, 0, 1/9)", "equivalent_wavevectors": 2, "frequency_cm-1": 43, "speed_km_per_s": 5.9, "lifetime_ps": null, "percent_of_heat": null}, {"branch": 2, "at": "q = (1/3, 1/3, 1/9)", "equivalent_wavevectors": 8, "frequency_cm-1": 50, "speed_km_per_s": 2.9, "lifetime_ps": null, "percent_of_heat": null}], "heat_capacity_weighted_anharmonic_linewidth_percent_of_frequency": 3.0, "cubic_forces_at_classical_thermal_displacements_percent_of_harmonic": 14, "four_phonon_percent_of_heat_carrying_phonons_scattering": 14, "tunnelling_percent_of_conductivity": 27}, "ground_state": {"method": "r²SCAN", "program": "our DFT code", "energy_above_hull_meV_per_atom": 0, "magnetic_order_without_4f_moments": "none"}, "notes_on_the_results": {"notes": ["The isotopes' scattering is by Tamura's formula, with each atom's density of modes from our own sum over 11,111 wavevectors, in place of phono3py's widths.", "The four-phonon rates are our own sum of the golden rule. Beside the quartic constants, their amplitude has the cubic ones in second order, which cancel much of the quartic term where stiff bonds swing.", "Resonances, which the three-phonon rates already count, are subtracted from the four-phonon ones, and a rate that then falls below zero is set to zero.", "The conductivity along a and b may not be converged, since the mesh of phonons has no more wavevectors along a and b than the coarser one that checks it.", "In a piezoelectric crystal single modes' lifetimes are sensitive to the dynamical quadrupoles, which are left out. So the listed modes have no lifetimes or shares of the heat, and only the speed is given for the carriers.", "The conductivity would be 14% higher without four-phonon scattering, and unchanged in the relaxation-time approximation.", "Our own correction for the longest sound waves, which phono3py's mesh samples poorly, gives 15% of the conductivity.", "The grains' walls are taken to scatter every phonon. The conductivity in grains includes 0.51 W/(m K) of tunnelling, which was calculated again with the walls' scattering added to the modes' widths. The values by axis within one grain include tunnelling.", "Tunnelling isn't calculated again for the mean values without four-phonon scattering and with one isotope of each element, but is held at 0.51 W/(m K).", "By the fitted force constants, the lowest optical mode at Γ is 87 cm⁻¹, with 60% of its kinetic energy on Na (34% on Na2 and 26% on Na1), 26% on Ho and 10% on O; and the lowest mode of the waves that double the cell, at q = (1/2, 1/2, 0), is 51 cm⁻¹, moving the atoms mostly along c, with 66% of its kinetic energy on Ho and 20% on O. A mode can be low because its atoms are heavy, so these shares needn't show which atom is held most loosely.", "A separate calculation of its harmonic spectrum, by frozen waves, found no imaginary mode at its own wavevectors."]}, "run_times": {"this_property": ["Drawing of randomly displaced supercells: 3 s on 4 vCPUs (AMD EPYC).", "Our DFT code, r²SCAN single point, 74 runs: from 9 s (90 atoms, 6 k-points) to 95 s (150 atoms, 4 k-points) on 16 vCPUs, summing to 30 min.", "Our DFT code, r²SCAN DFPT permittivity and Born charges with their ground state (30 atoms, 24 k-points): 1.8 min on 16 vCPUs (AMD EPYC).", "phono3py and our own script, phonon Boltzmann transport with three-phonon scattering and randomly sampled four-phonon processes, after a fit of force constants to given forces (30 atoms, 162 three-phonon q-points): 9.0 min on 16 vCPUs (AMD EPYC).", "Together these used 11 vCPU-hours."]}}